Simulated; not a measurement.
{"step": "H2O* + O* → 2 OH*", "covered_by": "O*, 12 in the cell, or 10.7 a nm²", "face": "Mo(110)", "about": "Part of a network of reactions for the thermal atomic layer deposition of Mo on itself. The slab was cut from the crystal at rev-vdW-DF2's lattice (a = 3.149 Å), and is 6.7 Å thick, with its lowest 50% of atoms held. In rev-vdW-DF2's tests of this slab with Cl, CO and an adatom, a finer k-mesh than the energies' moved an energy of adsorption by up to 0.03 eV (1.5%), a wider cell (where the site was the same) by 0.02 eV (0.8%), and more held layers by 0.02 eV (0.9%), where the percentages are of those energies' mean size. ", "method": "Plane-wave PAW DFT in our DFT code. rev-vdW-DF2 made the structures and vibrations, from starts that learned potentials proposed, and r²SCAN+rVV10, optB88-vdW and RPBE are single points on those structures. optB88-vdW is close kin to rev-vdW-DF2, so their agreement shows little. RPBE has no dispersion, so it binds large fragments too weakly, to the slab and to each other. A star marks what is adsorbed. Energies are electronic, with no zero-point energy unless they say so. PET-MAD ran with D3 dispersion. The slab is Mo64, with its lowest 32 atoms held, in a cell of 1.12 nm² by 22.5 Å, with a dipole correction. Its k-mesh is 2×2 shifted for structures and 3×3 for energies, which are extrapolated from a Gaussian smearing of 0.2 eV. Each energy had a search for lower electronic states. rev-vdW-DF2's also tested for a magnet, and the other methods have spin only where it found one. In a bond or a structure the slab's atoms are marked (s) and the layer's (l), and z is from the slab's highest atom under the layer alone. Atoms count as bonded within 1.22 times the sum of their covalent radii plus 0.1 Å, and hollows of different stacking aren't told apart. Wavenumbers are with the slab held still, so by the reduced mass the stretch of a bond to one of its atoms is too low, by up to about half where that atom is much the lighter. The layer is held still too, so the stretch of a heavy atom's bond to one of its light atoms can be several times too low. The layer's copies are spectators, and whatever the equation names is added to them. Every structure has that same count, which stay whole on the slab but are arranged anew, and its energy is taken against the layer alone, as its own search arranged it, which needn't be the lowest way. What is added can squeeze the spectators into the rest of a small cell, which can cost more than on a wide face at this coverage. Only a metal atom that is added, bare or in a complex, may bond to spectators, and not if one of its ligands is their like. Any other bond to one counts as another species, and so as another step. Whether such a layer would form, or last at a process's temperature, isn't tested here. Each reactant and product is at its lowest found, in a cell of its own with the whole layer.", "the_layer_alone_in_rev-vdW-DF2": {"copies_by_their_bonds": {"O to 3 Mo": 11, "O to 4 Mo": 1}}, "search": "The learned potential PET-MAD began 18 scans and 40 guesses with the bonds half made, tried tops in 64 further arrangements of the spectators, and refined the lowest. DFT tried 3 of its lowest paths, and a lower one may exist. Moves between sites, of the spectators too, are taken to be faster than the step.", "known_errors": ["Against 15 barriers of small molecules on Ru, Rh, Ir and NiAl, derived from measurements (three are those of functionals that match molecular beams, one of them RPBE), the mean absolute error was 0.41 eV (46% of the mean size) in rev-vdW-DF2, 0.50 (55%) in r²SCAN+rVV10, 0.35 (39%) in optB88-vdW and 0.16 (18%) in RPBE. On average rev-vdW-DF2 put the 7 from the gas 0.56 eV (77%) too low, the 5 splittings on the surface 0.29 eV (31%) too low and the 3 recombinations 0.28 eV (22%) too high. In rev-vdW-DF2, 29 differences between them of over 0.2 eV (0.87 on average) were 58% off, and 86% had the right sign. So rev-vdW-DF2 missed our pass mark (0.2 eV and 25%, with differences under 50% off and 85% right in sign). RPBE met it. Trends between faces are barely tested. No measured case had a halogen, a precursor or a large ligand, or was on Mo or a silicide.", "That check is of clean faces. Among spectators only two values were checked, water's binding among O on Ru and CO's barrier to burning among O on Rh (with 0.44 of a layer, against the measured 0.5), and the mean absolute error was 0.18 eV (20% of the mean size) in rev-vdW-DF2, 0.33 (37%) in r²SCAN+rVV10, 0.18 (21%) in optB88-vdW and 0.27 (30%) in RPBE. These are too few for a pass.", "A lower arrangement may exist. A fragment that is no step's reactant has seldom had such a start.", "Of 161 random states and tops on covered faces, a search twice as long from another seed found one lower by over 0.1 eV for 29 (18%), by 1.12 eV at most, and only a higher one for 25. It found one for 1 of the 2 that had none.", "In 14 random cases with no spin in the narrower cells, VASP's r²SCAN+rVV10 gave the saddles' heights over their two ends within 0.008 eV of this program's on average (1.0% of their mean size), and 0.04 eV at worst."], "outcome": "The top is a saddle that was converged on DFT's forces, with a negative curvature along its mode. DFT relaxations from its two sides gave the structures before and after it. Those could stop at 0.05 eV/Å, so either may be a shelf and no true minimum.", "top_above_the_reactants_eV": {"covered": {"rev-vdW-DF2": 0.41, "r²SCAN+rVV10": 0.45, "optB88-vdW": 0.42, "RPBE": 0.5, "range": "0.09 eV, 20% of their mean size (0.04 eV without RPBE)"}, "clean": {"rev-vdW-DF2": 0.23, "r²SCAN+rVV10": 0.2, "optB88-vdW": 0.25, "RPBE": 0.45}}, "top_above_the_products_eV": {"covered": {"rev-vdW-DF2": 0.89, "r²SCAN+rVV10": 0.99, "optB88-vdW": 0.89, "RPBE": 0.75, "range": "0.24 eV, 27% of their mean size (0.10 eV without RPBE)"}, "clean": {"rev-vdW-DF2": 0.55, "r²SCAN+rVV10": 0.61, "optB88-vdW": 0.58, "RPBE": 0.52}}, "reaction_energy_eV": {"covered": {"rev-vdW-DF2": -0.48, "r²SCAN+rVV10": -0.53, "optB88-vdW": -0.47, "RPBE": -0.25, "range": "0.28 eV, 65% of their mean size (0.06 eV without RPBE)", "signs": "agree"}, "clean": {"rev-vdW-DF2": -0.32, "r²SCAN+rVV10": -0.41, "optB88-vdW": -0.34, "RPBE": -0.06}}, "rise_of_the_top_from_the_clean_face_eV": {"r²SCAN+rVV10": 0.58, "optB88-vdW": 0.58, "RPBE": 0.68, "signs": "agree"}, "rates": {"about": "By transition-state theory, at kT/h over the highest in free energy of the top and the two sides, with no tunnelling, diffusion or count of equivalent paths. Where two fragments meet, a constant is per site, and is to be multiplied by both coverages. The adsorbate's atoms vibrate harmonically on a rigid slab, with imaginary modes and those under 50 cm⁻¹ raised to that, which understates the entropy of what is loosely bound. They leave out the layer's own vibrations and the entropy of its arrangements.", "°C": [200, 300, 400], "forward": {"rev-vdW-DF2_zero_point_change_to_the_top_eV": -0.11, "rev-vdW-DF2_prefactor_over_the_top_at_300_°C_per_s": "2.2e+12", "log10_rate_constant_per_s": {"rev-vdW-DF2": [9.2, 9.7, 10.1], "r²SCAN+rVV10": [8.7, 9.3, 9.7], "optB88-vdW": [9.0, 9.6, 10.0], "RPBE": [8.2, 8.9, 9.4], "range": [1.0, 0.8, 0.7], "range_without_RPBE": [0.5, 0.4, 0.4]}}, "backward": {"rev-vdW-DF2_zero_point_change_to_the_top_eV": -0.11, "rev-vdW-DF2_prefactor_over_the_top_at_300_°C_per_s": "8.2e+12", "log10_rate_constant_per_s": {"rev-vdW-DF2": [4.6, 6.0, 7.1], "r²SCAN+rVV10": [3.5, 5.2, 6.4], "optB88-vdW": [4.5, 6.0, 7.1], "RPBE": [6.1, 7.3, 8.1], "range": [2.6, 2.1, 1.7], "range_without_RPBE": [1.1, 0.8, 0.7]}}}, "in_rev-vdW-DF2": {"apart": {"H2O*": "O to 2 Mo", "O*": "O to 3 Mo", "OH*": "O to 3 Mo"}, "along_the_path": {"before": {"eV_against_the_top_on_the_structures_mesh": -0.31, "parting_O1–H2_Å": 0.98, "forming_H2–O4_Å": 2.11, "bonded": "O to 2 Mo; O to 3 Mo"}, "top": {"eV_against_the_top_on_the_structures_mesh": 0.0, "parting_O1–H2_Å": 1.25, "forming_H2–O4_Å": 1.21, "bonded": "O to 2 Mo; O to 3 Mo"}, "after": {"eV_against_the_top_on_the_structures_mesh": -0.51, "parting_O1–H2_Å": 2.61, "forming_H2–O4_Å": 0.98, "bonded": "O to 2 Mo; O to 3 Mo"}}, "at_the_top": {"bonds_to_the_slab_Å": {"O1–Mo(s)": [2.27, 2.27], "O4–Mo(s)": [2.05, 2.14, 2.16]}, "own_bonds_Å": {"O1–H2": 1.25, "O1–H3": 0.98, "H2–O4": 1.21}, "bader_charge_e": -1.04, "bader_charges_e": {"O1": -1.15, "H2": 0.62, "H3": 0.59, "O4": -1.09}, "work_function_eV": {"the_layer_alone": 5.94, "with_it": 5.71}, "wavenumbers_cm-1": "1146i 202 245 384 394 513 591 659 795 1213 1581 3590", "to_the_nearest_spectators_Å": ["O4–O(l) 2.65", "O4–O(l) 2.74", "O1–O(l) 2.84"], "structure_Å": "O1 0.00 0.00 1.74; H2 -0.52 -1.14 1.84; H3 0.72 0.22 2.37; O4 -0.86 -2.09 1.17; Mo(s) 0.59 -1.17 -0.11; Mo(s) -0.45 1.30 -0.06; Mo(s) -1.08 -3.84 -0.07; Mo(s) -2.16 -1.27 -0.19; O(l) -3.50 -2.09 1.09; O(l) 1.88 -2.10 1.10; O(l) 0.91 2.56 0.90"}}, "run_times": ["a search for a fragment's layers with the learned potential PET-MAD (89 atoms): 1,288 s on 16 vCPUs (AMD EPYC).", "anneals by molecular dynamics, and relaxations with a learned potential, and not DFT (76 atoms): 125 s on one shared H100.", "relaxations with a learned potential, and not DFT (76 atoms): 2 s on one shared H100.", "rev-vdW-DF2 relaxation of a slab in our DFT code, 5 runs (76 atoms): 40 to 126 s each on 16 vCPUs (AMD EPYC, Intel Xeon).", "rev-vdW-DF2 single point on a slab in our DFT code, with a search for lower electronic states, 3 runs (76 to 80 atoms): 17 to 893 s each on 16 vCPUs (AMD EPYC, Intel Xeon).", "a search for a fragment's poses with the learned potential PET-MAD (67 atoms): 46 s on 16 vCPUs (AMD EPYC).", "a search for a step's saddles with the learned potential PET-MAD, 2 runs (68 to 80 atoms): 542 to 763 s each on 16 vCPUs (AMD EPYC).", "a search for a fragment's poses among spectators with the learned potential PET-MAD (79 atoms): 164 s on 16 vCPUs (AMD EPYC).", "rev-vdW-DF2 search for a saddle and its ends in our DFT code, with the learned potential PET-MAD choosing the steps (80 atoms): 635 s on 16 vCPUs (AMD EPYC).", "r²SCAN+rVV10 single point on a slab in our DFT code, with a search for lower electronic states, 2 runs (76 to 80 atoms): 117 to 342 s each on 16 vCPUs (AMD EPYC).", "optB88-vdW single point on a slab in our DFT code, with a search for lower electronic states, 2 runs (76 to 80 atoms): 35 to 54 s each on 16 vCPUs (AMD EPYC).", "RPBE single point on a slab in our DFT code, with a search for lower electronic states, 2 runs (76 to 80 atoms): 31 to 144 s each on 16 vCPUs (AMD EPYC, Intel Xeon).", "rev-vdW-DF2 force constants of an adsorbate by finite differences in our DFT code (80 atoms): 338 s on 16 vCPUs (AMD EPYC)."]}